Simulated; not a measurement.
{"material": "Sc on InAlAs₂(110)", "family": "semiconductors under one contact", "design": {"semiconductor": "InAlAs2", "face": "(110)", "contact": "Sc"}, "name": "Sc on InAlAs₂(110)", "semiconductor": "InAlAs2", "semiconductor_face": "(110)", "contact": "Sc", "contact_structure": "hcp", "contact_space_group": "P6_3/mmc", "spin": "none, so any magnetic order is left out", "terminating_element": null, "segregated_element": null, "method": "Periodic cells of alternating semiconductor and contact, each with two interfaces and its own orientation of the contact, which takes the strain. The learned potential PET-MAD chose each cell's endings and arrangement. Our DFT code then relaxed all but the semiconductor's middle in r²SCAN (PAW, 480 eV). A barrier joins r²SCAN's Fermi level to the bulk's HSE06 band edges through the electrostatic potential in that middle, with spin–orbit coupling in the valence edge. It and the interface energy are means of the cell's two interfaces. The interface energy is against the bulk semiconductor and the strained contact, whose strain energy is the learned potential's, at the chemical potentials given, which are in the middle of any range that is left free, and against the pure element for any added atoms. That with no reservoir has each cell at the potentials that favour it least, of those that the two crystals allow with the difference between the two mixed elements held as given. A relaxation has settled once its forces are under 0.12 eV/Å and the next step promises under 0.03 eV, or once they are under 0.35 eV/Å and two steps have gained under 0.03 eV.", "check_against_measurements": {"summary": "The calculated electron barriers were compared with 84 published values, for cleanly laid metals and a few silicides on 16 semiconductors, and their difference between two semiconductors under one contact was 0.42 eV off (root mean square), or 0.38 eV without two partly finished cases. Diamond, SiC, GaN and ZnO were then set aside, as their barriers had been 0.6 to 1.2 eV off in separate checks of changing the contact, and on the other eleven it was 0.30 eV off, against 0.58 eV for predicting none, with barriers that were 0.16 eV too low on average, and nearly 0.4 eV on ZnS, ZnTe and CdTe. The difference between two contacts on one III–V crystal was worse than predicting none, and so was that between two nitrides or other such compounds on Si or Ge. On Ge, counting a later comparison, six of the seven contacts that were calculated under 0.35 eV measure 0.49 to 0.60. The ordered alloys, InAs, GaSb, AlSb, AlP, BP, BAs, BeTe, CdSe, the polar faces of CdS, compound contacts on any of these but Si and Ge, hole barriers, interface energies and the effect of changing the face are unchecked.", "properties": {"electron barrier": {"bar": "missed, with an error in a change of 0.42 eV, against a bar of 0.40 and 1.50 for predicting no change, once two partly finished cases are counted", "least_change_taken_as_resolved": "0.45 eV"}}, "failed": {"a barrier's change between two contacts on one III–V crystal": "an error in a change of 0.22 eV, against a bar of 0.40 and 0.17 for predicting no change", "a barrier's change between two nitrides or other such compounds on Si or Ge": "an error in a change of 0.36 eV, against a bar of 0.40 and 0.26 for predicting no change"}}, "notes": ["arsenic's chemical potential is against its layers as r²SCAN relaxed them, which lie much further apart than in grey arsenic", "every interface is clean and at 0 K; the search lets the outer 3 to 4 Å of each crystal mix, which for a reactive metal can take up most or all of the contact, as that may be only 11 Å thick", "the search is short and can miss the lowest arrangement, and the barriers have no image lowering or band bending", "the k-mesh is shifted to leave out the zone's centre, so states at a band's very edge aren't sampled; a negative barrier means that the Fermi level lies in the band, and its size is rough", "VASP supplied the band edges' small steps from the k-mesh to the true extrema, and the spin–orbit shift", "the two mixed elements' chemical potentials differ as the energies of formation of InAs and AlAs do, or as nearly as the contact allows", "InAlAs₂ is an ordered crystal, which stands for the alloy with equal parts"], "caution": "Some of these results are doubtful; see the notes after them.", "electron_barrier_eV": 0.33, "hole_barrier_eV": 1.03, "hse06_band_gap_eV": 1.36, "interface_energy_J_per_m2": -2.48, "interface_energy_with_no_reservoir_J_per_m2": -2.28, "values_are": "means over the cells", "cells_without_a_result": 0, "barrier_standard_error_eV": 0.14, "barrier_standard_error_is": "from the difference between a cell's two interfaces", "chemical_potentials_against_the_elements_eV": {"In": -0.37, "Al": -0.85, "As": -0.37, "Sc": 0.0}, "cells": [{"contact_face": "(10-11)", "contact_strains_percent": [-0.1, -0.5], "area_angstrom2": 98.1, "formula": "Al22As51In23Sc49", "electron_barrier_eV": 0.36, "hole_barrier_eV": 1.0, "interface_energy_J_per_m2": -2.48, "rough_electron_barriers_at_the_semiconductors_upper_and_lower_faces_from_the_field_in_its_middle_eV": [0.28, 0.44], "depth_of_the_deepest_atom_whose_bonding_differs_from_the_bulks_angstrom": 4.1, "k_mesh": [4, 4, 1], "largest_force_eV_per_angstrom": 0.104, "relaxation_settled": true, "thickest_mixed_layer_angstrom": 5.1, "contact_atoms": 49, "contact_atoms_over_3.6_angstrom_from_the_semiconductors": 4, "structure_from_the_learned_potential": {"lattice_angstrom": [[8.311, 5.901, 0.0], [-8.311, 5.901, 0.0], [4.434, 2.213, 35.513]], "species": ["As", "As", "As", "Sc", "Sc", "Sc", "Sc", "Sc", "Sc", "Sc", "Sc", "In", "As", "Sc", "Al", "As", "Sc", "As", "As", "Sc", "Al", "Sc", "Sc", "Sc", "As", "In", "As", "In", "In", "As", "As", "Al", "Al", "Al", "As", "Al", "As", "As", "As", "As", "As", "As", "In", "In", "In", "In", "Al", "As", "Al", "As", "Al", "As", "Al", "As", "As", "As", "As", "As", "In", "In", "In", "In", "Al", "As", "Al", "As", "Al", "As", "Al", "As", "As", "As", "As", "As", "In", "In", "In", "In", "Al", "As", "Al", "As", "Al", "As", "Al", "As", "In", "As", "As", "In", "As", "As", "In", "In", "Al", "Al", "Al", "Al", "As", "As", "Sc", "Sc", "Sc", "As", "Sc", "Sc", "As", "Sc", "In", "In", "Sc", "Sc", "As", "As", "As", "Sc", "Sc", "Sc", "Sc", "In", "Sc", "Sc", "Sc", "As", "As", "Sc", "Sc", "Sc", "Sc", "Sc", "Sc", "Sc", "Sc", "Sc", "Sc", "Sc", "Sc", "Sc", "Sc", "Sc", "Sc", "Sc", "Sc", "Sc", "Sc"], "cartesian_positions_angstrom": [[-4.923, 4.181, -14.848], [0.183, 1.105, -14.415], [1.614, 6.375, -14.109], [-3.362, 8.964, -14.166], [1.332, 3.716, -14.032], [-5.571, 6.589, -13.697], [-2.171, 2.0, -13.514], [-0.909, 7.054, -13.306], [1.973, 8.755, -13.066], [-0.638, 10.611, -13.096], [4.141, 5.604, -12.799], [-0.954, 4.282, -12.182], [-3.398, 7.201, -12.027], [-3.943, 4.615, -11.903], [2.978, 3.063, -11.969], [-6.607, 5.184, -11.704], [0.484, 1.663, -11.585], [3.966, 7.93, -11.582], [6.52, 6.189, -11.223], [1.5, 5.8, -11.046], [-0.05, 8.31, -10.98], [-2.637, 9.447, -10.679], [-1.939, 6.147, -9.894], [-2.28, 2.586, -9.756], [3.723, 4.917, -9.549], [-0.009, 10.678, -9.548], [-0.116, 4.269, -9.296], [2.263, 8.643, -9.388], [2.225, 2.744, -9.339], [-4.034, 4.513, -9.159], [-2.064, 7.432, -7.543], [4.183, 5.892, -7.273], [-0.042, 5.866, -7.272], [-4.068, 5.949, -7.196], [6.2, 7.325, -7.354], [-0.052, 11.898, -7.166], [2.075, 7.176, -7.219], [-6.194, 7.207, -7.193], [-4.156, 4.554, -5.194], [0.0, 10.455, -5.194], [0.0, 4.554, -5.194], [4.156, 4.554, -5.194], [2.078, 8.852, -5.194], [-2.078, 8.852, -5.194], [-2.078, 2.951, -5.194], [2.078, 2.951, -5.194], [-4.156, 5.901, -3.117], [2.078, 7.249, -3.117], [8.311, 5.901, -3.117], [-2.078, 7.249, -3.117], [0.0, 5.901, -3.117], [6.233, 7.249, -3.117], [4.156, 5.901, -3.117], [-6.233, 7.249, -3.117], [-4.156, 4.554, -1.039], [0.0, 10.455, -1.039], [0.0, 4.554, -1.039], [4.156, 4.554, -1.039], [2.078, 8.852, -1.039], [-2.078, 8.852, -1.039], [-2.078, 2.951, -1.039], [2.078, 2.951, -1.039], [-4.156, 5.901, 1.039], [2.078, 7.249, 1.039], [8.311, 5.901, 1.039], [-2.078, 7.249, 1.039], [0.0, 5.901, 1.039], [6.233, 7.249, 1.039], [4.156, 5.901, 1.039], [-6.233, 7.249, 1.039], [-4.156, 4.554, 3.117], [0.0, 10.455, 3.117], [0.0, 4.554, 3.117], [4.156, 4.554, 3.117], [2.078, 8.852, 3.117], [-2.078, 8.852, 3.117], [-2.078, 2.951, 3.117], [2.078, 2.951, 3.117], [-4.156, 5.901, 5.194], [2.078, 7.249, 5.194], [8.311, 5.901, 5.194], [-2.078, 7.249, 5.194], [0.0, 5.901, 5.194], [6.233, 7.249, 5.194], [4.156, 5.901, 5.194], [-6.233, 7.249, 5.194], [1.97, 3.138, 7.016], [4.194, 4.501, 7.369], [-4.176, 4.78, 7.417], [-2.24, 3.078, 7.099], [-0.142, 4.701, 7.24], [-0.074, 10.453, 7.399], [2.146, 8.765, 7.517], [-1.983, 8.505, 7.516], [-2.549, 6.098, 9.139], [7.929, 6.379, 9.129], [3.54, 6.035, 9.273], [1.094, 7.086, 9.539], [1.612, 1.875, 9.307], [5.743, 7.525, 9.353], [-4.124, 8.699, 9.718], [0.411, 4.363, 9.739], [0.386, 9.779, 10.289], [2.922, 10.089, 10.908], [-2.782, 3.7, 11.076], [2.764, 7.677, 11.818], [-2.037, 9.18, 11.358], [5.902, 5.964, 11.525], [-3.986, 6.336, 11.709], [3.124, 4.756, 11.724], [-0.852, 6.767, 11.784], [1.676, 2.126, 11.908], [0.183, 11.769, 12.216], [-0.403, 3.994, 12.285], [5.006, 8.136, 13.315], [-5.958, 5.005, 13.687], [-3.918, 8.639, 13.534], [-0.846, 9.839, 13.718], [-0.779, 1.624, 14.102], [1.369, 7.688, 14.351], [1.251, 4.649, 14.248], [-2.252, 4.748, 14.13], [4.279, 5.835, 14.472], [-1.827, 7.368, 14.588], [1.989, 1.869, 14.66], [2.816, 3.389, 16.683], [-0.581, 3.363, 16.756], [-2.359, 9.354, 16.407], [0.999, 9.375, 16.644], [4.3, 9.103, 16.212], [2.548, 6.53, 16.917], [-0.575, 6.485, 16.777], [6.105, 6.552, 16.972], [-7.3, 6.519, 16.87], [-3.941, 6.461, 16.375], [4.234, 4.817, 18.919], [0.988, 4.782, 19.022], [-0.736, 10.595, 18.968], [-5.418, 4.85, 18.844], [-2.278, 4.635, 19.03], [4.359, 7.935, 19.257], [1.187, 8.076, 19.511], [-0.536, 1.877, 19.479], [-5.734, 7.942, 19.541], [-2.466, 7.769, 19.089]]}, "structure_relaxed_in_r2scan": {"lattice_angstrom": [[8.311, 5.901, 0.0], [-8.311, 5.901, 0.0], [4.406, 2.22, 35.522]], "species": ["As", "As", "As", "Sc", "Sc", "Sc", "Sc", "Sc", "Sc", "Sc", "Sc", "In", "As", "Sc", "Al", "As", "Sc", "As", "As", "Sc", "Al", "Sc", "Sc", "Sc", "As", "In", "As", "In", "In", "As", "As", "Al", "Al", "Al", "As", "Al", "As", "As", "As", "As", "As", "As", "In", "In", "In", "In", "Al", "As", "Al", "As", "Al", "As", "Al", "As", "As", "As", "As", "As", "In", "In", "In", "In", "Al", "As", "Al", "As", "Al", "As", "Al", "As", "As", "As", "As", "As", "In", "In", "In", "In", "Al", "As", "Al", "As", "Al", "As", "Al", "As", "In", "As", "As", "In", "As", "As", "In", "In", "Al", "Al", "Al", "Al", "As", "As", "Sc", "Sc", "Sc", "As", "Sc", "Sc", "As", "Sc", "In", "In", "Sc", "Sc", "As", "As", "As", "Sc", "Sc", "Sc", "Sc", "In", "Sc", "Sc", "Sc", "As", "As", "Sc", "Sc", "Sc", "Sc", "Sc", "Sc", "Sc", "Sc", "Sc", "Sc", "Sc", "Sc", "Sc", "Sc", "Sc", "Sc", "Sc", "Sc", "Sc", "Sc"], "cartesian_positions_angstrom": [[-4.94, 4.184, -14.861], [0.152, 1.107, -14.398], [1.624, 6.354, -14.109], [-3.308, 8.979, -14.143], [1.319, 3.71, -14.022], [-5.602, 6.577, -13.688], [-2.198, 2.011, -13.505], [-0.924, 7.027, -13.338], [1.997, 8.728, -13.049], [-0.66, 10.638, -13.063], [4.182, 5.573, -12.807], [-0.97, 4.303, -12.176], [-3.42, 7.175, -12.032], [-3.954, 4.594, -11.899], [2.993, 3.062, -11.983], [-6.609, 5.152, -11.694], [0.505, 1.67, -11.608], [3.997, 7.907, -11.596], [6.524, 6.198, -11.172], [1.488, 5.777, -11.058], [-0.062, 8.296, -10.988], [-2.65, 9.403, -10.715], [-1.948, 6.14, -9.883], [-2.278, 2.602, -9.741], [3.727, 4.891, -9.535], [-0.036, 10.658, -9.56], [-0.132, 4.295, -9.237], [2.255, 8.639, -9.45], [2.186, 2.736, -9.365], [-4.037, 4.52, -9.146], [-2.062, 7.453, -7.524], [4.174, 5.9, -7.283], [-0.045, 5.885, -7.268], [-4.05, 5.973, -7.193], [6.204, 7.309, -7.331], [-0.038, 11.892, -7.189], [2.077, 7.194, -7.226], [-6.191, 7.217, -7.201], [-4.156, 4.554, -5.194], [0.0, 10.455, -5.194], [0.0, 4.554, -5.194], [4.156, 4.554, -5.194], [2.078, 8.852, -5.194], [-2.078, 8.852, -5.194], [-2.078, 2.951, -5.194], [2.078, 2.951, -5.194], [-4.156, 5.901, -3.117], [2.078, 7.249, -3.117], [8.311, 5.901, -3.117], [-2.078, 7.249, -3.117], [0.0, 5.901, -3.117], [6.233, 7.249, -3.117], [4.156, 5.901, -3.117], [-6.233, 7.249, -3.117], [-4.156, 4.554, -1.039], [0.0, 10.455, -1.039], [0.0, 4.554, -1.039], [4.156, 4.554, -1.039], [2.078, 8.852, -1.039], [-2.078, 8.852, -1.039], [-2.078, 2.951, -1.039], [2.078, 2.951, -1.039], [-4.156, 5.901, 1.039], [2.078, 7.249, 1.039], [8.311, 5.901, 1.039], [-2.078, 7.249, 1.039], [0.0, 5.901, 1.039], [6.233, 7.249, 1.039], [4.156, 5.901, 1.039], [-6.233, 7.249, 1.039], [-4.156, 4.554, 3.117], [0.0, 10.455, 3.117], [0.0, 4.554, 3.117], [4.156, 4.554, 3.117], [2.078, 8.852, 3.117], [-2.078, 8.852, 3.117], [-2.078, 2.951, 3.117], [2.078, 2.951, 3.117], [-4.156, 5.901, 5.194], [2.078, 7.249, 5.194], [8.311, 5.901, 5.194], [-2.078, 7.249, 5.194], [0.0, 5.901, 5.194], [6.233, 7.249, 5.194], [4.156, 5.901, 5.194], [-6.233, 7.249, 5.194], [1.964, 3.141, 7.024], [4.188, 4.505, 7.351], [-4.185, 4.787, 7.407], [-2.25, 3.083, 7.106], [-0.151, 4.695, 7.252], [-0.113, 10.508, 7.369], [2.08, 8.827, 7.517], [-1.991, 8.5, 7.537], [-2.514, 6.089, 9.119], [7.898, 6.372, 9.131], [3.552, 5.973, 9.288], [1.138, 7.108, 9.478], [1.622, 1.817, 9.28], [5.702, 7.475, 9.334], [-4.145, 8.711, 9.734], [0.539, 4.361, 9.748], [0.413, 9.764, 10.278], [2.949, 10.107, 10.907], [-2.753, 3.65, 11.074], [2.742, 7.696, 11.83], [-1.999, 9.167, 11.35], [5.887, 5.902, 11.528], [-3.927, 6.342, 11.652], [3.086, 4.761, 11.732], [-0.815, 6.759, 11.805], [1.7, 2.089, 11.9], [0.156, 11.742, 12.226], [-0.375, 3.966, 12.262], [5.012, 8.094, 13.258], [-5.904, 5.01, 13.65], [-3.883, 8.662, 13.466], [-0.753, 9.756, 13.739], [-0.758, 1.684, 14.062], [1.482, 7.651, 14.402], [1.268, 4.616, 14.234], [-2.265, 4.759, 14.077], [4.277, 5.837, 14.507], [-1.894, 7.358, 14.584], [2.06, 1.805, 14.63], [2.797, 3.38, 16.688], [-0.65, 3.362, 16.782], [-2.361, 9.363, 16.401], [1.037, 9.306, 16.688], [4.26, 9.072, 16.124], [2.556, 6.494, 16.927], [-0.577, 6.488, 16.731], [6.102, 6.542, 17.002], [-7.333, 6.506, 16.867], [-3.969, 6.43, 16.405], [4.268, 4.836, 18.91], [0.968, 4.808, 19.005], [-0.699, 10.633, 18.978], [-5.446, 4.85, 18.864], [-2.308, 4.662, 19.067], [4.357, 7.992, 19.19], [1.211, 8.109, 19.591], [-0.523, 1.898, 19.501], [-5.698, 7.962, 19.5], [-2.428, 7.844, 19.045]]}}, {"contact_face": "(0001)", "contact_strains_percent": [-0.3, -6.8], "area_angstrom2": 98.1, "formula": "Al20As50In23Sc65", "electron_barrier_eV": 0.3, "hole_barrier_eV": 1.06, "interface_energy_J_per_m2": -2.49, "rough_electron_barriers_at_the_semiconductors_upper_and_lower_faces_from_the_field_in_its_middle_eV": [0.56, 0.04], "depth_of_the_deepest_atom_whose_bonding_differs_from_the_bulks_angstrom": 4.2, "k_mesh": [4, 2, 1], "largest_force_eV_per_angstrom": 0.036, "relaxation_settled": true, "thickest_mixed_layer_angstrom": 4.9, "contact_atoms": 65, "contact_atoms_over_3.6_angstrom_from_the_semiconductors": 22, "structure_from_the_learned_potential": {"lattice_angstrom": [[8.311, 0.0, 0.0], [0.0, 11.803, 0.0], [3.482, 1.479, 38.601]], "species": ["Sc", "Sc", "Sc", "Sc", "Sc", "Sc", "Sc", "Sc", "Sc", "Sc", "Sc", "As", "As", "As", "As", "As", "As", "Sc", "Sc", "Sc", "Sc", "Sc", "Sc", "In", "As", "In", "Sc", "Sc", "Sc", "As", "As", "In", "In", "Sc", "Sc", "Al", "Al", "As", "Al", "Al", "As", "As", "As", "As", "As", "As", "As", "In", "In", "In", "In", "Al", "As", "Al", "As", "Al", "As", "Al", "As", "As", "As", "As", "As", "In", "In", "In", "In", "Al", "As", "Al", "As", "Al", "As", "Al", "As", "As", "As", "As", "As", "In", "In", "In", "In", "Al", "As", "Al", "As", "Al", "As", "Al", "As", "As", "As", "As", "In", "In", "In", "As", "In", "Al", "Al", "Al", "Al", "As", "As", "As", "As", "Sc", "Sc", "Sc", "As", "In", "Sc", "Sc", "Sc", "Sc", "Sc", "As", "Sc", "Sc", "As", "In", "In", "As", "As", "Sc", "Sc", "Sc", "Sc", "Sc", "Sc", "Sc", "Sc", "Sc", "Sc", "Sc", "Sc", "Sc", "Sc", "Sc", "Sc", "Sc", "Sc", "Sc", "Sc", "Sc", "Sc", "Sc", "Sc", "Sc", "Sc", "Sc", "Sc", "Sc", "Sc", "Sc", "Sc", "Sc"], "cartesian_positions_angstrom": [[4.037, 3.754, -15.088], [6.024, 1.4, -15.183], [6.742, 5.337, -14.934], [4.748, 10.549, -14.89], [2.716, 1.051, -15.051], [4.358, 7.171, -14.891], [7.168, 8.482, -14.767], [1.634, 5.774, -14.848], [0.359, 2.977, -14.879], [2.009, 9.001, -14.785], [0.084, 11.313, -14.745], [6.331, 3.284, -13.331], [2.313, 3.237, -13.0], [2.438, 11.054, -13.043], [2.48, 7.224, -12.715], [6.289, 6.978, -12.699], [6.504, 11.125, -12.777], [4.329, 5.075, -12.22], [4.474, 1.357, -12.39], [0.092, 5.053, -12.145], [4.565, 9.042, -12.132], [0.22, 9.232, -11.913], [0.675, 1.221, -11.87], [6.564, 3.032, -10.642], [0.134, 6.994, -10.267], [3.223, 11.353, -10.273], [2.668, 7.314, -9.979], [6.27, 11.753, -9.936], [5.973, 6.405, -9.865], [0.554, 10.975, -9.696], [3.649, 4.922, -9.45], [4.997, 9.21, -9.151], [0.853, 3.626, -9.158], [4.066, 2.338, -9.112], [8.093, 8.739, -8.403], [0.135, 5.624, -7.366], [4.329, 11.551, -7.376], [6.234, 1.449, -7.502], [0.109, 11.939, -7.343], [4.025, 5.986, -7.217], [1.966, 7.412, -7.334], [6.297, 7.082, -7.231], [2.22, 1.437, -7.376], [8.311, 10.455, -5.194], [8.311, 4.554, -5.194], [4.156, 10.455, -5.194], [4.156, 4.554, -5.194], [6.233, 8.852, -5.194], [6.233, 2.951, -5.194], [2.078, 8.852, -5.194], [2.078, 2.951, -5.194], [8.311, 0.0, -3.117], [6.233, 7.249, -3.117], [8.311, 5.901, -3.117], [6.233, 1.348, -3.117], [4.156, 0.0, -3.117], [2.078, 7.249, -3.117], [4.156, 5.901, -3.117], [2.078, 1.348, -3.117], [8.311, 10.455, -1.039], [8.311, 4.554, -1.039], [4.156, 10.455, -1.039], [4.156, 4.554, -1.039], [6.233, 8.852, -1.039], [6.233, 2.951, -1.039], [2.078, 8.852, -1.039], [2.078, 2.951, -1.039], [8.311, 0.0, 1.039], [6.233, 7.249, 1.039], [8.311, 5.901, 1.039], [6.233, 1.348, 1.039], [4.156, 0.0, 1.039], [2.078, 7.249, 1.039], [4.156, 5.901, 1.039], [2.078, 1.348, 1.039], [8.311, 10.455, 3.117], [8.311, 4.554, 3.117], [4.156, 10.455, 3.117], [4.156, 4.554, 3.117], [6.233, 8.852, 3.117], [6.233, 2.951, 3.117], [2.078, 8.852, 3.117], [2.078, 2.951, 3.117], [8.311, 0.0, 5.194], [6.233, 7.249, 5.194], [8.311, 5.901, 5.194], [6.233, 1.348, 5.194], [4.156, 0.0, 5.194], [2.078, 7.249, 5.194], [4.156, 5.901, 5.194], [2.078, 1.348, 5.194], [4.18, 10.301, 7.137], [4.125, 4.501, 7.228], [8.147, 4.665, 7.352], [6.39, 8.902, 7.132], [1.841, 2.971, 7.325], [2.025, 8.68, 7.385], [8.439, 10.514, 7.292], [6.17, 2.754, 7.517], [5.295, 11.8, 8.632], [4.526, 6.098, 9.056], [8.506, 5.87, 9.609], [8.235, 11.34, 9.642], [3.545, 0.752, 10.249], [6.528, 7.586, 9.375], [2.38, 7.35, 9.714], [8.618, 2.01, 9.934], [2.798, 10.026, 10.529], [6.054, 1.77, 10.5], [2.738, 3.226, 10.354], [5.366, 4.363, 10.636], [6.017, 10.071, 10.972], [6.331, 6.73, 11.84], [8.085, 3.752, 11.861], [9.71, 7.105, 12.462], [8.722, 0.313, 12.42], [4.05, 0.402, 12.89], [2.143, 10.086, 13.19], [4.524, 9.027, 13.308], [4.802, 4.008, 13.125], [6.399, 1.821, 13.257], [2.203, 2.656, 13.244], [7.476, 9.131, 13.411], [3.805, 6.474, 13.475], [7.689, 5.446, 13.786], [2.114, 4.832, 15.219], [6.604, 0.102, 15.358], [7.414, 3.372, 15.411], [9.038, 10.058, 15.674], [3.648, 10.977, 15.787], [5.364, 5.831, 15.61], [2.936, 7.876, 15.721], [4.416, 2.363, 15.64], [8.219, 7.049, 15.75], [9.743, 1.374, 15.675], [5.924, 9.013, 16.073], [9.317, 3.267, 18.135], [6.265, 2.151, 18.199], [3.213, 1.081, 18.309], [1.771, 6.48, 18.269], [7.061, 5.382, 18.281], [4.0, 4.331, 18.152], [2.5, 9.683, 18.393], [7.813, 8.649, 18.432], [4.776, 7.497, 18.423], [8.484, 0.025, 18.252], [5.491, 10.792, 18.429], [7.53, 3.515, 20.854], [4.355, 2.564, 20.978], [1.426, 1.356, 20.871], [8.284, 6.854, 20.97], [5.265, 5.65, 20.991], [2.157, 4.717, 20.926], [8.973, 10.069, 21.07], [5.994, 8.929, 21.039], [3.013, 7.924, 21.074], [6.645, 0.404, 21.005], [3.703, 11.117, 21.092]]}, "structure_relaxed_in_r2scan": {"lattice_angstrom": [[8.311, 0.0, 0.0], [0.0, 11.803, 0.0], [3.582, 1.53, 38.54]], "species": ["Sc", "Sc", "Sc", "Sc", "Sc", "Sc", "Sc", "Sc", "Sc", "Sc", "Sc", "As", "As", "As", "As", "As", "As", "Sc", "Sc", "Sc", "Sc", "Sc", "Sc", "In", "As", "In", "Sc", "Sc", "Sc", "As", "As", "In", "In", "Sc", "Sc", "Al", "Al", "As", "Al", "Al", "As", "As", "As", "As", "As", "As", "As", "In", "In", "In", "In", "Al", "As", "Al", "As", "Al", "As", "Al", "As", "As", "As", "As", "As", "In", "In", "In", "In", "Al", "As", "Al", "As", "Al", "As", "Al", "As", "As", "As", "As", "As", "In", "In", "In", "In", "Al", "As", "Al", "As", "Al", "As", "Al", "As", "As", "As", "As", "In", "In", "In", "As", "In", "Al", "Al", "Al", "Al", "As", "As", "As", "As", "Sc", "Sc", "Sc", "As", "In", "Sc", "Sc", "Sc", "Sc", "Sc", "As", "Sc", "Sc", "As", "In", "In", "As", "As", "Sc", "Sc", "Sc", "Sc", "Sc", "Sc", "Sc", "Sc", "Sc", "Sc", "Sc", "Sc", "Sc", "Sc", "Sc", "Sc", "Sc", "Sc", "Sc", "Sc", "Sc", "Sc", "Sc", "Sc", "Sc", "Sc", "Sc", "Sc", "Sc", "Sc", "Sc", "Sc", "Sc"], "cartesian_positions_angstrom": [[4.094, 3.751, -15.096], [6.01, 1.337, -15.201], [6.775, 5.36, -14.871], [4.674, 10.51, -14.861], [2.714, 1.103, -15.047], [4.361, 7.14, -14.867], [7.115, 8.561, -14.678], [1.656, 5.719, -14.767], [0.327, 2.981, -14.84], [1.964, 8.912, -14.738], [0.164, 11.29, -14.713], [6.276, 3.26, -13.317], [2.32, 3.222, -12.996], [2.439, 11.032, -13.044], [2.559, 7.202, -12.666], [6.268, 6.966, -12.669], [6.512, 11.089, -12.812], [4.339, 5.022, -12.183], [4.439, 1.312, -12.394], [0.046, 4.987, -12.096], [4.575, 9.076, -12.078], [0.278, 9.209, -11.875], [0.761, 1.198, -11.809], [6.511, 2.944, -10.631], [0.226, 6.949, -10.242], [3.247, 11.301, -10.224], [2.741, 7.27, -9.934], [6.252, 11.71, -9.906], [6.073, 6.413, -9.84], [0.553, 10.992, -9.676], [3.805, 4.904, -9.422], [5.06, 9.159, -9.108], [0.878, 3.602, -9.259], [3.95, 2.273, -9.095], [8.113, 8.749, -8.392], [0.159, 5.576, -7.42], [4.318, 11.522, -7.412], [6.177, 1.472, -7.486], [0.028, 11.939, -7.338], [4.076, 5.986, -7.217], [1.99, 7.363, -7.298], [6.338, 7.066, -7.206], [2.146, 1.425, -7.312], [8.311, 10.455, -5.194], [8.311, 4.554, -5.194], [4.156, 10.455, -5.194], [4.156, 4.554, -5.194], [6.233, 8.852, -5.194], [6.233, 2.951, -5.194], [2.078, 8.852, -5.194], [2.078, 2.951, -5.194], [8.311, 0.0, -3.117], [6.233, 7.249, -3.117], [8.311, 5.901, -3.117], [6.233, 1.348, -3.117], [4.156, 0.0, -3.117], [2.078, 7.249, -3.117], [4.156, 5.901, -3.117], [2.078, 1.348, -3.117], [8.311, 10.455, -1.039], [8.311, 4.554, -1.039], [4.156, 10.455, -1.039], [4.156, 4.554, -1.039], [6.233, 8.852, -1.039], [6.233, 2.951, -1.039], [2.078, 8.852, -1.039], [2.078, 2.951, -1.039], [8.311, 0.0, 1.039], [6.233, 7.249, 1.039], [8.311, 5.901, 1.039], [6.233, 1.348, 1.039], [4.156, 0.0, 1.039], [2.078, 7.249, 1.039], [4.156, 5.901, 1.039], [2.078, 1.348, 1.039], [8.311, 10.455, 3.117], [8.311, 4.554, 3.117], [4.156, 10.455, 3.117], [4.156, 4.554, 3.117], [6.233, 8.852, 3.117], [6.233, 2.951, 3.117], [2.078, 8.852, 3.117], [2.078, 2.951, 3.117], [8.311, 0.0, 5.194], [6.233, 7.249, 5.194], [8.311, 5.901, 5.194], [6.233, 1.348, 5.194], [4.156, 0.0, 5.194], [2.078, 7.249, 5.194], [4.156, 5.901, 5.194], [2.078, 1.348, 5.194], [4.166, 10.31, 7.119], [4.16, 4.565, 7.231], [8.238, 4.606, 7.341], [6.379, 8.916, 7.139], [1.96, 2.839, 7.412], [2.025, 8.691, 7.386], [8.435, 10.514, 7.309], [6.189, 2.777, 7.566], [5.17, 11.905, 8.594], [4.492, 6.121, 9.095], [8.457, 5.87, 9.566], [8.249, 11.305, 9.674], [3.493, 0.711, 10.34], [6.482, 7.623, 9.405], [2.311, 7.352, 9.705], [8.568, 1.934, 10.047], [2.732, 10.018, 10.626], [6.01, 1.704, 10.554], [2.675, 3.201, 10.233], [5.392, 4.331, 10.596], [6.023, 10.095, 11.024], [6.292, 6.714, 11.904], [7.977, 3.776, 11.835], [9.7, 7.132, 12.529], [8.638, 0.247, 12.483], [4.005, 0.368, 12.959], [2.151, 10.043, 13.279], [4.562, 9.027, 13.353], [4.695, 3.974, 13.054], [6.312, 1.816, 13.297], [2.096, 2.656, 13.21], [7.469, 9.09, 13.46], [3.805, 6.468, 13.462], [7.768, 5.475, 13.791], [2.06, 4.858, 15.183], [6.55, 0.072, 15.411], [7.39, 3.31, 15.351], [8.993, 10.073, 15.724], [3.632, 10.933, 15.801], [5.367, 5.787, 15.589], [2.935, 7.884, 15.759], [4.388, 2.378, 15.614], [8.231, 7.061, 15.797], [9.752, 1.347, 15.687], [5.895, 8.958, 16.119], [9.368, 3.269, 18.124], [6.258, 2.197, 18.181], [3.249, 1.056, 18.302], [1.801, 6.498, 18.292], [7.102, 5.361, 18.246], [4.007, 4.35, 18.12], [2.49, 9.705, 18.422], [7.831, 8.665, 18.471], [4.816, 7.475, 18.477], [8.439, 0.064, 18.248], [5.489, 10.761, 18.484], [7.542, 3.482, 20.735], [4.269, 2.572, 20.91], [1.374, 1.28, 20.772], [8.265, 6.861, 20.885], [5.276, 5.576, 20.96], [2.127, 4.755, 20.886], [8.91, 10.048, 21.043], [5.968, 8.895, 21.051], [3.012, 7.914, 21.026], [6.562, 0.429, 21.0], [3.671, 11.105, 21.061]]}}], "notes_on_the_results": {"notes": ["in cells 1 and 2 the two interfaces together are rich in the semiconductor's anions, as the search could choose among a face's endings and add atoms; a real contact with fewer to draw on could have another barrier", "at electron barriers under 0.08 eV the Fermi level is inside r²SCAN's own conduction band, whose electrons may hold the barrier up", "in all of its cells the two crystals have mixed, so the interface isn't abrupt: the barrier there is that of the mixed layer found, and not of the contact's own crystal and face, and the interface energy includes the heat of that reaction, as far as this thin cell and short search let it go", "the search could add or remove atoms at the chemical potentials given, as if from a reservoir, and the interface energy includes what that gained; had the two crystals been their only source, with pure elements left over or the alloy's proportions shifted, the same cells would give −2.28 J/m², or less if those elements reacted in turn"]}, "run_times": ["structure search with the learned potential PET-MAD, 4 runs (123 to 158 atoms): 451 to 893 s each on 16 vCPUs (AMD EPYC, Intel Xeon).", "r²SCAN relaxation in our DFT code, 2 runs (145 to 158 atoms): 180 to 301 s each on 16 vCPUs (AMD EPYC).", "r²SCAN single point in our DFT code (145 atoms): 280 s on 60 vCPUs (AMD EPYC).", "r²SCAN single point in our DFT code (158 atoms): 97 s on 60 vCPUs (AMD EPYC)."]}